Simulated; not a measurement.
{"material": "amorphous SiO₂/largely crystalline HfO₂ with an oxide layer of 75% La and 25% Rb", "family": "dipole layers between amorphous silica and largely crystalline hafnia", "design": {"dopant": "Rb", "codopant": "La", "share": 75}, "added_cations_1e14_per_cm2": {"La": 5.44, "Rb": 1.81}, "method": "Learned potentials made this structure. NEP89 quenched the two films, and PET-MAD relaxed them, and then, with every mass set to 25 u, melted the middle of the stack at 5000 K, held it at 3200 K for 4.5 ps, cooled it to 1400 K in 9 ps and then to 100 K, and relaxed it. r²SCAN at 500 eV (PAW, Γ point, dipole correction) then relaxed it for up to 12 steps, towards 0.12 eV/Å. Atoms tagged 0 stayed where the potentials put them, and those tagged 2 moved as one body. The undoped stacks' and crystalline oxides' values were calculated beforehand in the DFT code, with the same PAW files. A threshold shift is the vacuum step of a blank, which is the same stack with a layer of HfO₂, less this stack's.", "check_against_measurements": "This method missed its check: for six elements, differences between mean shifts were 0.32 V off, where 0.25 was allowed and predicting no change gives 0.44. That supports a large change's direction, and not its size. The other quantities are unchecked. No measured shift was compared for Rb.", "limits": "There is no silicon channel, gate metal or fixed charge, and the layer was put at the interface by hand. The potentials have no explicit long-range electrostatics. PET-MAD's energies favour large dipoles more than r²SCAN's do, so it probably exaggerates differences between layers. The slab's free faces can set its gap. The melt's height is fixed by an assumed volume for each oxide, which the added thickness mostly repeats.", "note": "This is one small glass. Its step scatters from glass to glass by 0.6 to 1.2 V, depending on the layer, so only the mean of many is a prediction. A state's shares are as the DFT code divides it among the atoms, and another division would give other shares.", "zero_of_the_shifts": "The blank only adds HfO₂ to HfO₂, which should shift nothing, yet its vacuum step lies 0.26 ± 0.05 V from that of the stack with no layer, for an unknown cause. So the zero of these shifts is unsure by about that much, and those from the blank were mostly more negative than the measured ones.", "threshold_shift_of_all_cells_V": {"mean": -1.153, "standard_error": 0.085, "cells": 126, "mean_from_the_stack_with_no_layer": -0.885}, "r2SCAN": {"vacuum_step_hafnia_less_silica_eV": 1.163, "slab_gap_eV": 2.854, "highest_filled_state_shares": {"Si": 0.0, "O": 0.96, "Hf": 0.04, "Rb": 0.0, "La": 0.01}, "lowest_empty_state_shares": {"Si": 0.31, "O": 0.66, "Hf": 0.0, "Rb": 0.03, "La": 0.0}, "threshold_shift_V": -2.642, "largest_force_left_eV_per_angstrom": 0.321, "dopants": {"La": {"effective_coordination_number": 6.04, "oxygen_bond_angstrom": 2.467, "share_of_its_oxygens_on_Si": 0.45, "share_of_its_oxygens_on_Hf": 0.69}, "Rb": {"effective_coordination_number": 4.8, "oxygen_bond_angstrom": 2.943, "share_of_its_oxygens_on_Si": 1.0, "share_of_its_oxygens_on_Hf": 0.36}}, "Si_O_Si_bridges": 39, "oxygens_on_one_Si": 17, "O_O_bonds": 0}, "structure_from_the_learned_potentials": {"cell_angstrom": [10.5, 10.5, 30.0], "elements": "Si O Si O O O O O O Si O O Si O O O Si O O O Si O O O Si O O O O O Si O Si Si Si Si Si Si O O O O O Si Si O O O Si O O Si O Si Si O O Si O Si O O O O Si O O O O O Si O O Hf O O O O O O O O Hf Hf O Hf O O Hf O O O O O O O O O Hf Hf Hf Hf Hf Hf Hf O Hf O O O O O Hf Hf Hf Hf O O O Hf O O O Hf O O O Hf O O O O O Hf Hf O O O O Hf O Hf O O O O Rb La O O La La O La O La La Rb O O O O", "tags": "001010011000010001111111000001010000111000110110110101100110010001101110211221221112112121212112221212111221111211212211222211222212122112121221111111111111111111", "positions_angstrom": [[4.132, 8.754, 6.2], [2.688, 8.373, 5.498], [0.088, 10.009, 14.556], [7.721, 10.191, 6.561], [7.778, 6.803, 12.991], [3.812, 10.216, 6.808], [1.936, 1.716, 6.318], [5.422, 1.004, 9.738], [3.807, 7.825, 12.948], [5.612, 3.394, 6.912], [0.353, 2.418, 8.408], [10.269, 0.332, 6.914], [8.254, 7.881, 8.735], [8.359, 7.86, 16.592], [8.756, 3.938, 8.17], [3.432, 5.638, 8.618], [9.342, 2.672, 9.001], [1.853, 3.575, 11.266], [3.521, 5.566, 11.648], [5.892, 8.499, 17.254], [4.172, 7.093, 11.588], [6.893, 2.764, 11.05], [10.346, 3.506, 16.018], [1.429, 6.107, 10.209], [0.407, 1.832, 6.87], [3.043, 1.366, 8.587], [9.001, 9.326, 8.718], [4.945, 4.82, 6.488], [0.233, 7.231, 5.819], [9.323, 0.103, 13.908], [9.237, 6.753, 6.258], [3.459, 7.779, 10.23], [8.638, 3.799, 6.543], [2.546, 6.866, 9.243], [3.883, 5.871, 7.063], [1.753, 7.31, 6.345], [1.924, 5.222, 11.5], [2.064, 0.361, 15.625], [2.914, 1.047, 11.237], [9.83, 2.774, 6.042], [2.514, 5.866, 6.168], [5.71, 3.415, 8.516], [7.636, 3.278, 15.893], [3.077, 2.639, 11.788], [7.04, 8.724, 6.342], [8.669, 3.771, 13.011], [5.326, 1.962, 16.399], [8.46, 1.379, 8.523], [5.79, 2.64, 9.925], [1.58, 0.178, 14.064], [4.424, 7.41, 7.088], [7.339, 6.623, 11.479], [5.634, 8.903, 5.538], [8.206, 3.737, 11.512], [6.978, 7.311, 17.247], [9.16, 6.843, 7.881], [8.917, 5.226, 5.83], [3.825, 1.248, 9.943], [8.036, 7.597, 10.306], [3.354, 1.25, 7.019], [6.888, 8.104, 7.863], [1.194, 5.439, 12.912], [7.098, 3.296, 6.246], [4.581, 2.198, 6.507], [8.854, 0.055, 7.673], [3.362, 2.767, 13.3], [0.324, 8.446, 14.882], [1.863, 7.658, 7.965], [7.721, 5.142, 10.886], [4.238, 2.901, 10.535], [6.742, 2.528, 16.979], [8.114, 7.74, 5.595], [9.142, 1.614, 24.448], [10.32, 3.245, 20.428], [3.506, 3.166, 18.373], [6.333, 1.611, 24.498], [9.143, 5.116, 24.446], [7.753, 8.222, 20.836], [1.403, 3.362, 22.686], [3.898, 8.612, 24.449], [5.255, 4.799, 20.284], [1.652, 8.291, 18.167], [3.89, 10.488, 20.392], [10.437, 10.36, 24.075], [9.338, 2.961, 10.572], [3.722, 3.411, 20.375], [3.893, 1.618, 24.444], [2.457, 0.206, 18.79], [7.771, 1.613, 22.975], [5.335, 8.959, 20.587], [3.934, 6.861, 22.489], [0.117, 8.04, 20.471], [9.149, 8.614, 24.448], [6.31, 3.585, 18.161], [7.681, 1.667, 20.887], [3.89, 5.116, 24.45], [6.332, 5.112, 24.499], [3.928, 3.369, 22.489], [0.812, 4.895, 17.232], [5.187, 6.862, 24.075], [9.066, 6.705, 20.228], [2.522, 5.114, 22.973], [3.818, 1.416, 17.537], [1.65, 6.664, 19.94], [5.828, 6.992, 20.452], [6.653, 3.363, 22.685], [10.44, 6.863, 24.07], [2.308, 4.78, 15.747], [3.313, 10.041, 16.188], [10.482, 1.195, 19.996], [0.715, 3.397, 18.644], [9.179, 3.361, 22.491], [3.842, 8.57, 17.725], [10.309, 8.055, 17.049], [7.77, 5.113, 22.974], [6.869, 3.397, 20.105], [9.182, 10.361, 22.491], [1.084, 5.113, 24.496], [7.671, 5.27, 20.896], [0.793, 9.836, 19.706], [1.083, 1.612, 24.502], [6.34, 8.614, 24.5], [6.657, 10.362, 22.683], [5.183, 3.363, 24.073], [6.526, 6.047, 16.329], [4.855, 10.426, 18.526], [6.658, 6.864, 22.688], [5.19, 10.361, 24.073], [1.406, 10.363, 22.686], [3.933, 10.359, 22.492], [10.158, 6.48, 18.405], [9.183, 6.864, 22.488], [7.198, 6.84, 18.829], [2.526, 8.614, 22.975], [2.519, 1.613, 22.976], [2.684, 1.67, 20.93], [2.621, 5.096, 20.893], [1.409, 6.864, 22.681], [0.091, 5.33, 20.622], [10.433, 3.361, 24.075], [2.527, 8.862, 20.732], [7.775, 8.613, 22.976], [1.09, 8.611, 24.498], [4.334, 7.084, 19.045], [5.189, 1.941, 20.234], [8.761, 3.431, 19.317], [6.024, 8.931, 14.48], [7.216, 10.282, 19.623], [0.513, 10.496, 16.182], [2.274, 5.67, 18.333], [4.39, 5.171, 17.335], [8.399, 5.243, 14.946], [2.34, 1.867, 16.085], [2.197, 6.96, 14.539], [7.548, 1.292, 17.713], [1.242, 3.316, 14.272], [9.821, 1.744, 17.573], [8.419, 10.433, 11.454], [3.672, 7.264, 16.268], [0.032, 6.245, 15.912], [5.748, 6.937, 11.272], [9.739, 9.591, 18.386]]}, "structure_after_r2SCAN": {"cell_angstrom": [10.5, 10.5, 30.0], "elements": "Si O Si O O O O O O Si O O Si O O O Si O O O Si O O O Si O O O O O Si O Si Si Si Si Si Si O O O O O Si Si O O O Si O O Si O Si Si O O Si O Si O O O O Si O O O O O Si O O Hf O O O O O O O O Hf Hf O Hf O O Hf O O O O O O O O O Hf Hf Hf Hf Hf Hf Hf O Hf O O O O O Hf Hf Hf Hf O O O Hf O O O Hf O O O Hf O O O O O Hf Hf O O O O Hf O Hf O O O O Rb La O O La La O La O La La Rb O O O O", "tags": "001010011000010001111111000001010000111000110110110101100110010001101110211221221112112121212112221212111221111211212211222211222212122112121221111111111111111111", "positions_angstrom": [[4.132, 8.754, 6.2], [2.688, 8.373, 5.498], [-0.699, 10.486, 14.284], [7.721, 10.191, 6.561], [7.735, 6.864, 12.88], [3.812, 10.216, 6.808], [1.936, 1.716, 6.318], [5.318, 1.076, 9.828], [3.581, 7.983, 12.85], [5.612, 3.394, 6.912], [0.353, 2.418, 8.408], [10.269, 0.332, 6.914], [8.254, 7.881, 8.735], [7.747, 8.393, 16.378], [8.756, 3.938, 8.17], [3.432, 5.638, 8.618], [9.342, 2.672, 9.001], [1.696, 3.701, 11.151], [3.394, 5.653, 11.586], [5.212, 9.068, 16.908], [4.061, 7.179, 11.588], [6.82, 2.795, 11.098], [9.646, 4.123, 15.856], [1.34, 6.17, 10.089], [0.407, 1.832, 6.87], [3.043, 1.366, 8.587], [9.001, 9.326, 8.718], [4.945, 4.82, 6.488], [0.233, 7.231, 5.819], [8.451, 0.39, 13.659], [9.237, 6.753, 6.258], [3.436, 7.835, 10.169], [8.638, 3.799, 6.543], [2.546, 6.866, 9.243], [3.883, 5.871, 7.063], [1.753, 7.31, 6.345], [1.798, 5.337, 11.414], [1.205, 0.867, 15.436], [2.736, 1.168, 11.237], [9.83, 2.774, 6.042], [2.514, 5.866, 6.168], [5.71, 3.415, 8.516], [6.929, 3.627, 15.647], [2.819, 2.752, 11.83], [7.04, 8.724, 6.342], [8.687, 3.927, 12.978], [4.545, 2.44, 16.186], [8.46, 1.379, 8.523], [5.703, 2.718, 9.985], [0.693, 0.9, 13.854], [4.424, 7.41, 7.088], [7.224, 6.628, 11.417], [5.634, 8.903, 5.538], [8.153, 3.782, 11.511], [6.321, 7.902, 16.988], [9.16, 6.843, 7.881], [8.917, 5.226, 5.83], [3.724, 1.374, 10.004], [7.964, 7.582, 10.266], [3.354, 1.25, 7.019], [6.888, 8.104, 7.863], [0.957, 5.7, 12.709], [7.098, 3.296, 6.246], [4.581, 2.198, 6.507], [8.854, 0.055, 7.673], [2.936, 2.915, 13.353], [-0.194, 8.984, 14.549], [1.863, 7.658, 7.965], [7.576, 5.137, 10.829], [4.136, 2.99, 10.589], [5.971, 2.991, 16.758], [8.114, 7.74, 5.595], [8.323, 2.238, 24.217], [9.566, 3.895, 20.266], [2.722, 3.761, 18.118], [5.514, 2.236, 24.267], [8.324, 5.741, 24.215], [6.955, 8.835, 20.624], [0.584, 3.987, 22.456], [3.079, 9.237, 24.218], [4.439, 5.351, 19.943], [0.982, 8.89, 17.97], [3.109, 11.116, 20.169], [9.618, 10.985, 23.844], [9.268, 2.999, 10.556], [2.878, 4.019, 20.134], [3.074, 2.243, 24.213], [1.618, 0.91, 18.591], [6.951, 2.238, 22.744], [4.552, 9.58, 20.389], [3.115, 7.486, 22.258], [-0.694, 8.689, 20.277], [8.33, 9.239, 24.218], [5.586, 4.087, 17.908], [6.834, 2.299, 20.656], [3.071, 5.741, 24.219], [5.513, 5.736, 24.268], [3.109, 3.994, 22.258], [0.241, 5.466, 17.053], [4.368, 7.487, 23.844], [8.302, 7.334, 20.01], [1.702, 5.739, 22.742], [2.983, 1.982, 17.36], [0.849, 7.312, 19.728], [5.101, 7.63, 20.243], [5.834, 3.988, 22.455], [9.621, 7.488, 23.84], [1.687, 5.254, 15.573], [2.482, 10.553, 15.917], [9.635, 1.828, 19.817], [-0.013, 4.014, 18.501], [8.36, 3.986, 22.261], [3.15, 9.094, 17.457], [9.694, 8.672, 16.838], [6.951, 5.738, 22.744], [6.096, 4.02, 19.872], [8.363, 10.986, 22.26], [0.264, 5.738, 24.265], [6.826, 5.922, 20.655], [0.001, 10.498, 19.568], [0.264, 2.236, 24.271], [5.52, 9.239, 24.27], [5.837, 10.987, 22.452], [4.363, 3.988, 23.842], [5.926, 6.549, 16.172], [4.013, 10.918, 18.256], [5.839, 7.489, 22.457], [4.371, 10.986, 23.842], [0.587, 10.988, 22.456], [3.114, 10.984, 22.261], [9.543, 7.112, 18.25], [8.364, 7.489, 22.258], [6.507, 7.51, 18.596], [1.706, 9.239, 22.744], [1.7, 2.238, 22.745], [1.836, 2.297, 20.71], [1.794, 5.686, 20.665], [0.59, 7.489, 22.45], [-0.727, 5.959, 20.457], [9.614, 3.986, 23.844], [1.729, 9.466, 20.512], [6.955, 9.238, 22.745], [0.27, 9.236, 24.267], [3.7, 7.694, 18.782], [4.32, 2.452, 19.944], [7.996, 4.052, 19.122], [5.665, 10.693, 14.727], [6.433, 10.878, 19.458], [-0.354, 10.945, 15.936], [1.62, 6.296, 18.174], [3.77, 5.732, 17.207], [7.842, 5.667, 14.969], [1.428, 2.353, 15.998], [1.66, 7.417, 14.325], [6.776, 1.755, 17.484], [0.58, 3.756, 14.108], [9.069, 2.361, 17.435], [7.664, 10.284, 11.284], [2.999, 7.741, 16.052], [-0.51, 6.846, 15.76], [5.64, 6.976, 11.259], [9.058, 10.216, 18.18]]}, "run_times": ["melt and quench of 2 cells with the learned potential PET-MAD, 64 runs (162 atoms): 1,971 to 5,144 s each on 4 vCPUs (AMD EPYC, Intel Xeon).", "r²SCAN relaxation, 126 runs (162 atoms): 99 to 1,410 s each on 16 vCPUs (AMD EPYC, Intel Xeon).", "HSE06 single point, 4 runs (162 atoms): 381 to 1,614 s each on 16 vCPUs (AMD EPYC, Intel Xeon)."]}